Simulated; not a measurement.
{"property": "hyperfine couplings of a paramagnetic defect, as ESR and ENDOR would see them", "host": "α-quartz SiO₂", "formula": "SiO2", "defect": "C on a site of O next to an interstitial K", "symbol": "C_O–K_i", "charge": 0, "spin_S": "1/2", "method": "Every coupling is calculated by DFT, and not measured, in the plane-wave PAW program VASP 6.6.1 (a patched build), with the tensors as in Szász, Hornos, Marsman and Gali (Phys. Rev. B 88, 075202). Each is under its method's name: the screened hybrid HSE06; DD-PBE0, an unscreened hybrid with a share of 1/ε∞ = 0.417 of exact exchange (with ε∞ from r²SCAN in our DFT code); the meta-GGA r²SCAN; or the GGA PBEsol. With less exact exchange a trapped carrier tends to spread further. The cell has 144 sites, on r²SCAN's lattice from our DFT code, with the Γ point alone, a cutoff of 400 eV and the PAW files C, K_sv, O and Si_GW. The starting structure and the spin came from an earlier search over sites, shapes and spins, in r²SCAN and HSE06 in our DFT code. HSE06 relaxed it at that spin, aiming at forces under 0.05 eV/Å. Each method was then made self-consistent at that one structure and spin, from HSE06's orbitals. The contact term includes VASP's perturbative term for the core's polarisation at C and O, which VASP finds with a GGA's potential in every method. It leaves out the frozen core's polarisation at K and Si. The calculation is scalar-relativistic, with no spin–orbit coupling, and so has no g shift and no orbital term. It has no vibrations either. Nuclear spins, moments and abundances are from EasySpin's table, after Stone (IAEA INDC(NDS)-0658 and 0650).", "lab_check": "For nuclei other than transition-metal guests' own, the method passed its check against 73 measured couplings of 45 centres: HSE06's median error in a coupling's size was 7%, with 65 within 30%. DD-PBE0's was 7%, r²SCAN's 10% and PBEsol's 19%. HSE06's median error in 16 measured quadrupole couplings' sizes was 8%, and 58 of 71 centres had the point group of their source's model. Signs weren't checked, and many of the measured values were read from abstracts or from others' tables. Another 8 measured centres have no finished calculation.", "known_error": "In tests in HSE06 on a few centres, the largest coupling of the atom with the most spin changed by up to 7% in a cell twice as large (5 centres, in SiC, AlN, Si₃N₄ and HfO₂), by up to 3% with a higher cutoff and finer grids (9 centres), and by under 1% when relaxed further (10). In the first two of those tests, weaker couplings changed by up to 11% and 6%. All of those were at the Γ point. For five more centres in smaller cells of InGaZnO₄, In₂O₃ and ZnO, three of them at a mean-value point, the higher cutoff and finer grids changed none by over 4%. In narrower gaps the spin reaches further, and the errors are larger: for Se⁺ in Si, in PBEsol, 512 sites on a mesh changed the nearest Si's coupling by about 20%, and a weaker one by over a factor of two. Each PAW file was tested on a few small radicals or free ions, against all-electron X2C in PySCF in the same functional, with the coupling's operator by our own code. Each isotope below has VASP's error in a for the worst test with s-like spin, and for the worst with pure p or d spin, whose a comes from polarisation alone, where there was such a test. Those errors are percentages of the all-electron HSE06 value, and a positive one lies on the side away from zero. With p or d spin, much of r²SCAN's and PBEsol's difference from HSE06 in a is this error in the core's treatment, so b and the atoms' spins compare the functionals more fairly. The field gradients weren't tested in that way. Quadrupole couplings of B, Zn, Ga, Ge and In may be somewhat off. Searching 61 defects again, with three times the random moves, found a lower state at 7 of their 183 stable charges (4%).", "definitions": "Couplings are for H = S·A·I, with the state's whole spin S, and include the sign of the isotope's magnetic moment. The isotropic part a is the contact term. The axial part b is half of the dipolar principal value of largest size, so an axial tensor has a + 2b along its axis and a − b across it. At g = 2, 28.0 MHz splits a line by 1 mT. Vzz is the electric field gradient's principal value of largest size, and η is |Vxx − Vyy|/|Vzz|. In the methods other than HSE06, b and Vzz are from the principal values whose axes lie nearest to HSE06's. An atom's spin is the net spin, in electrons, of all the space that is nearer to it than to any other atom, so a vacancy's is shared among its neighbours. The parts by angular momentum are those within its PAW sphere, which misses much of a diffuse orbital and can take in some of a neighbour's. Places are in Å from the defect's middle. They and the axes are in the Cartesian frame of the primitive cell below. A small v is a vacancy.", "structure_in_HSE06": {"in_words": "One Si lies between the sites, with 3 O at 1.61 to 1.65 Å and 1 C at 1.84 Å. One O lies between the sites, with 2 Si at 1.60 to 1.87 Å and 1 K at 2.48 Å. One C lies 0.33 Å from a 2-fold site of O, with 3 Si at 1.82 to 1.84 Å. One K lies between the sites, with 8 O at 2.48 to 3.01 Å and 1 Si at 2.98 Å. A 4-fold site of Si is empty, 1.46 Å from the Si, 2.62 Å from the O and 3.29 Å from the C. A 2-fold site of O is empty, 3.07 Å from the Si, 1.47 Å from the O and 4.90 Å from the C. The two empty sites are 1.62 Å apart. Of the host's other atoms, these have drawn together: Si–Si from 3.06 to 2.47 Å. A host's atom between the sites, with an empty site beside it, has sometimes just swung aside, with its bonds whole.", "atoms_as_element_x_y_z_spin": ["Si -0.06 -1.05 -1.19 0.02", "O 1.12 0.86 2.07 0.00", "C -0.44 -2.37 -2.41 0.82", "K -0.88 1.45 0.73 0.00", "Si 1.65 2.36 2.01 0.00", "O 1.46 -0.54 -1.11 0.01", "O -0.48 -1.45 0.32 0.02", "O -0.96 0.27 -1.58 0.00", "Si 0.10 -4.04 -1.93 0.01", "Si -1.51 -1.94 -3.85 0.01", "Si 2.50 0.41 3.25 0.00", "O 2.79 2.11 3.11 0.00"]}, "spin_on_all_atoms_by_element": {"HSE06": {"C": 0.82, "K": 0.0, "O": 0.13, "Si": 0.05}, "DD-PBE0": {"C": 0.84, "K": 0.0, "O": 0.12, "Si": 0.05}, "r²SCAN": {"C": 0.81, "K": 0.0, "O": 0.15, "Si": 0.04}, "PBEsol": {"C": 0.77, "K": 0.0, "O": 0.18, "Si": 0.05}}, "isotopes": {"¹³C": {"I": "1/2", "γ/2π_MHz/T": 10.708, "natural_abundance_percent": 1.07, "tests_on_radicals": {"with s-like spin": {"all_electron_a_in_HSE06_MHz": 288, "VASP's_error_percent": {"HSE06": 1, "r²SCAN": 9, "PBEsol": 5}}, "with pure p spin": {"all_electron_a_in_HSE06_MHz": 83.2, "VASP's_error_percent": {"HSE06": 5, "r²SCAN": 40, "PBEsol": 19}}, "VASP's_error_in_b_in_HSE06_percent": 3}}, "²⁹Si": {"I": "1/2", "γ/2π_MHz/T": -8.465, "natural_abundance_percent": 4.6832, "tests_on_radicals": {"with s-like spin": {"all_electron_a_in_HSE06_MHz": -416, "VASP's_error_percent": {"HSE06": 1, "r²SCAN": -5, "PBEsol": 2}}, "with pure p spin": {"all_electron_a_in_HSE06_MHz": -145, "VASP's_error_percent": {"HSE06": 3, "r²SCAN": -15, "PBEsol": 8}}, "VASP's_error_in_b_in_HSE06_percent": -1}}, "³⁹K": {"I": "3/2", "γ/2π_MHz/T": 1.989, "Q_barn": 0.0585, "natural_abundance_percent": 93.2581, "tests_on_radicals": {"with s-like spin": {"all_electron_a_in_HSE06_MHz": 217, "VASP's_error_percent": {"HSE06": -9, "r²SCAN": -9, "PBEsol": -7}}}}, "¹⁷O": {"I": "5/2", "γ/2π_MHz/T": -5.774, "Q_barn": -0.0256, "natural_abundance_percent": 0.038, "tests_on_radicals": {"with s-like spin": {"all_electron_a_in_HSE06_MHz": -275, "VASP's_error_percent": {"HSE06": 3, "r²SCAN": 15, "PBEsol": 6}}, "with pure p spin": {"all_electron_a_in_HSE06_MHz": -58.8, "VASP's_error_percent": {"HSE06": 5, "r²SCAN": 69, "PBEsol": 19}}, "VASP's_error_in_b_in_HSE06_percent": 2}}}, "about_the_shells": "No symmetry was imposed on the runs. The approximate point group has those of the crystal's operations that keep the nearby atoms within 0.07 Å (0.2 Å in a flexible network, if its bonds match), and the main spins and their couplings within 15%, in HSE06 or on a mesh if one was run. Spins and tensors are averaged over it, since the supercell and its k-point often have less symmetry than the defect. Where they split like nuclei by more than that, the group found is too low. A shell is the nuclei of one element that lie about as far from the defect's middle and whose principal values match within about 5% of the largest, by symmetry or by chance. Its values are their mean, and its place, neighbours and axis are those of one of them. Only the defect's own atoms, those with the most spin and the most strongly coupled are given, and none that lies nearly as close to the defect's image in the next cell. The values are for one frozen structure, whose spin can be gathered on fewer atoms than ESR finds. A real centre that hops or tunnels between like distortions shows their average, and one on another of the host's sites may differ.", "approximate_point_group": "C1", "shells": [{"nucleus": "¹³C", "count": 1, "role": "the defect's own and the one with the most spin in HSE06", "place_Å": "-0.44 -2.37 -2.41", "neighbours": "3 Si at 1.82 to 1.84 Å", "spin_on_each_atom": {"HSE06": 0.819, "DD-PBE0": 0.837, "r²SCAN": 0.813, "PBEsol": 0.77}, "spin_in_its_sphere_in_HSE06": {"s": 0.022, "p": 0.383}, "isotropic_a_MHz": {"HSE06": 62.5, "DD-PBE0": 69.9, "r²SCAN": 117, "PBEsol": 50.6}, "core's_part_of_a_in_HSE06_MHz": -78.0, "axial_b_MHz": {"HSE06": 68.7, "DD-PBE0": 69.1, "r²SCAN": 69.4, "PBEsol": 64.6}, "principal_values_in_HSE06_MHz": [200, -6.34, -6.12], "axis_of_b_in_HSE06": "0.83 0.18 -0.52"}, {"nucleus": "²⁹Si", "count": 1, "role": "the defect's own", "place_Å": "-0.06 -1.05 -1.19", "from_the_nearest_atom_with_the_most_spin_Å": 1.84, "neighbours": "3 O at 1.61 to 1.65 Å and 1 C at 1.84 Å", "spin_on_each_atom": {"HSE06": 0.022, "DD-PBE0": 0.021, "r²SCAN": 0.018, "PBEsol": 0.023}, "spin_in_its_sphere_in_HSE06": {"s": -0.005, "p": -0.003, "d": 0.009}, "isotropic_a_MHz": {"HSE06": 44.4, "DD-PBE0": 48.3, "r²SCAN": 45.5, "PBEsol": 39.0}, "axial_b_MHz": {"HSE06": -1.67, "DD-PBE0": -1.72, "r²SCAN": -1.64, "PBEsol": -1.59}, "principal_values_in_HSE06_MHz": [47.0, 45.2, 41.1], "axis_of_b_in_HSE06": "0.85 0.33 -0.40"}, {"nucleus": "³⁹K", "count": 1, "role": "the defect's own", "place_Å": "-0.88 1.45 0.73", "from_the_nearest_atom_with_the_most_spin_Å": 4.96, "neighbours": "8 O at 2.48 to 3.01 Å", "spin_on_each_atom": {"HSE06": 0.0, "DD-PBE0": 0.0, "r²SCAN": 0.0, "PBEsol": 0.0}, "isotropic_a_MHz": {"HSE06": -0.05, "DD-PBE0": -0.05, "r²SCAN": -0.06, "PBEsol": -0.04}, "axial_b_MHz": {"HSE06": 0.03, "DD-PBE0": 0.03, "r²SCAN": 0.03, "PBEsol": 0.03}, "principal_values_in_HSE06_MHz": [-0.07, -0.07, 0.01], "quadrupole_coupling_eQVzz/h_MHz": {"HSE06": 4.44, "DD-PBE0": 4.45, "r²SCAN": 4.43, "PBEsol": 4.3}, "η_in_HSE06": 0.97}, {"nucleus": "²⁹Si", "count": 1, "place_Å": "0.10 -4.04 -1.93", "from_the_nearest_atom_with_the_most_spin_Å": 1.82, "neighbours": "3 O at 1.61 to 1.62 Å and 1 C at 1.82 Å", "spin_on_each_atom": {"HSE06": 0.013, "DD-PBE0": 0.012, "r²SCAN": 0.009, "PBEsol": 0.014}, "spin_in_its_sphere_in_HSE06": {"s": -0.005, "p": -0.005, "d": 0.007}, "isotropic_a_MHz": {"HSE06": 44.5, "DD-PBE0": 48.2, "r²SCAN": 46.2, "PBEsol": 39.2}, "axial_b_MHz": {"HSE06": -1.15, "DD-PBE0": -1.2, "r²SCAN": -1.15, "PBEsol": -1.07}, "principal_values_in_HSE06_MHz": [46.4, 44.9, 42.2], "axis_of_b_in_HSE06": "0.88 0.08 -0.47"}, {"nucleus": "²⁹Si", "count": 1, "place_Å": "-1.51 -1.94 -3.85", "from_the_nearest_atom_with_the_most_spin_Å": 1.84, "neighbours": "3 O at 1.60 to 1.64 Å and 1 C at 1.84 Å", "spin_on_each_atom": {"HSE06": 0.012, "DD-PBE0": 0.011, "r²SCAN": 0.008, "PBEsol": 0.013}, "spin_in_its_sphere_in_HSE06": {"s": -0.005, "p": -0.005, "d": 0.006}, "isotropic_a_MHz": {"HSE06": 41.9, "DD-PBE0": 45.5, "r²SCAN": 43.9, "PBEsol": 37.1}, "axial_b_MHz": {"HSE06": -1.26, "DD-PBE0": -1.33, "r²SCAN": -1.27, "PBEsol": -1.13}, "principal_values_in_HSE06_MHz": [43.9, 42.4, 39.4], "axis_of_b_in_HSE06": "0.71 0.30 -0.64"}, {"nucleus": "¹⁷O", "count": 1, "place_Å": "-0.53 -1.34 -5.00", "from_the_nearest_atom_with_the_most_spin_Å": 2.79, "neighbours": "2 Si at 1.61 to 1.62 Å", "spin_on_each_atom": {"HSE06": 0.024, "DD-PBE0": 0.021, "r²SCAN": 0.027, "PBEsol": 0.032}, "spin_in_its_sphere_in_HSE06": {"s": 0.001, "p": 0.018}, "isotropic_a_MHz": {"HSE06": -9.91, "DD-PBE0": -10.4, "r²SCAN": -11.4, "PBEsol": -8.67}, "core's_part_of_a_in_HSE06_MHz": 2.91, "axial_b_MHz": {"HSE06": -3.94, "DD-PBE0": -3.52, "r²SCAN": -4.62, "PBEsol": -5.05}, "principal_values_in_HSE06_MHz": [-17.8, -5.99, -5.96], "axis_of_b_in_HSE06": "0.48 -0.28 0.83", "quadrupole_coupling_eQVzz/h_MHz": {"HSE06": -5.31, "DD-PBE0": -5.42, "r²SCAN": -5.04, "PBEsol": -4.96}, "η_in_HSE06": 0.19}, {"nucleus": "¹⁷O", "count": 1, "place_Å": "-0.94 -4.59 -0.81", "from_the_nearest_atom_with_the_most_spin_Å": 2.78, "neighbours": "2 Si at 1.61 to 1.62 Å", "spin_on_each_atom": {"HSE06": 0.029, "DD-PBE0": 0.026, "r²SCAN": 0.032, "PBEsol": 0.037}, "spin_in_its_sphere_in_HSE06": {"s": 0.001, "p": 0.023}, "isotropic_a_MHz": {"HSE06": -3.9, "DD-PBE0": -4.98, "r²SCAN": -4.89, "PBEsol": -2.1}, "core's_part_of_a_in_HSE06_MHz": 4.07, "axial_b_MHz": {"HSE06": -5.17, "DD-PBE0": -4.74, "r²SCAN": -5.85, "PBEsol": -6.21}, "principal_values_in_HSE06_MHz": [-14.2, 1.3, 1.25], "axis_of_b_in_HSE06": "-0.11 0.89 -0.44", "quadrupole_coupling_eQVzz/h_MHz": {"HSE06": -5.19, "DD-PBE0": -5.3, "r²SCAN": -4.93, "PBEsol": -4.86}, "η_in_HSE06": 0.27}, {"nucleus": "¹⁷O", "count": 1, "place_Å": "1.56 -3.85 -1.27", "from_the_nearest_atom_with_the_most_spin_Å": 2.74, "neighbours": "2 Si at 1.61 Å", "spin_on_each_atom": {"HSE06": 0.009, "DD-PBE0": 0.008, "r²SCAN": 0.009, "PBEsol": 0.011}, "spin_in_its_sphere_in_HSE06": {"s": 0.001, "p": 0.006}, "isotropic_a_MHz": {"HSE06": -5.74, "DD-PBE0": -5.54, "r²SCAN": -6.23, "PBEsol": -5.87}, "core's_part_of_a_in_HSE06_MHz": 0.88, "axial_b_MHz": {"HSE06": -1.53, "DD-PBE0": -1.4, "r²SCAN": -1.78, "PBEsol": -1.87}, "principal_values_in_HSE06_MHz": [-8.8, -4.35, -4.07], "axis_of_b_in_HSE06": "-0.14 0.71 -0.69", "quadrupole_coupling_eQVzz/h_MHz": {"HSE06": -5.23, "DD-PBE0": -5.33, "r²SCAN": -4.97, "PBEsol": -4.92}, "η_in_HSE06": 0.18}], "agreement_between_methods": {"about": "Each is against HSE06. The overlap is 1 − Σ|s − s′|/Σ(|s| + |s′|) over all atoms, and is 1 where their spins are the same. The counts and the mean are over the shells above that have a principal value of 5 MHz or more in HSE06, and the mean is of the changes' sizes, in the principal value whose axis lies nearest to that of HSE06's largest.", "DD-PBE0": {"overlap_of_the_atoms'_spins": 0.98, "shells_with_the_same_sign_of_a": "7 of 7", "same_strongest_shell": true, "mean_change_in_the_largest_principal_value_percent": 6}, "r²SCAN": {"overlap_of_the_atoms'_spins": 0.98, "shells_with_the_same_sign_of_a": "7 of 7", "same_strongest_shell": true, "mean_change_in_the_largest_principal_value_percent": 12}, "PBEsol": {"overlap_of_the_atoms'_spins": 0.95, "shells_with_the_same_sign_of_a": "7 of 7", "same_strongest_shell": true, "mean_change_in_the_largest_principal_value_percent": 9}}, "host_crystal": {"space_group": "P3_221", "primitive_cell_Å": ["4.9192 0.0000 0.0000", "-2.4596 4.2602 0.0000", "0.0000 0.0000 5.4160"], "supercell_matrix": [[-2, 1, 0], [-2, -3, 0], [2, 1, 2]], "nearest_image_Å": 13}, "run_times": ["a rough start in PBEsol or PBEsol+U, an HSE06 relaxation, and the couplings in HSE06 and then in the three other methods, in VASP (145 atoms): 4,424 s on 16 vCPUs (AMD EPYC)."]}